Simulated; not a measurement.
{"material": "amorphous SiO₂/largely crystalline HfO₂ with an oxide layer of 75% Dy and 25% Sn", "family": "dipole layers between amorphous silica and largely crystalline hafnia", "design": {"dopant": "Dy", "codopant": "Sn", "share": 25}, "added_cations_1e14_per_cm2": {"Dy": 5.44, "Sn": 1.81}, "method": "Learned potentials made this structure. NEP89 quenched the two films, and PET-MAD relaxed them, and then, with every mass set to 25 u, melted the middle of the stack at 5000 K, held it at 3200 K for 4.5 ps, cooled it to 1400 K in 9 ps and then to 100 K, and relaxed it. r²SCAN in our DFT code at 500 eV (PAW, Γ point, dipole correction) then relaxed it for up to 12 steps, towards 0.12 eV/Å. Atoms tagged 0 stayed where the potentials put them, and those tagged 2 moved as one body. The undoped stacks' and crystalline oxides' values were calculated beforehand in our DFT code, with the same PAW files. A threshold shift is the vacuum step of a blank, which is the same stack with a layer of HfO₂, less this stack's. The learned potential is poor for open 4f shells, so it melted Y in place of Dy, and only the DFT relaxation tells the two apart. There Dy is trivalent, with its 4f electrons held in the core, so their levels are left out of the gap.", "check_against_measurements": "This method missed its check: for six elements, differences between mean shifts were 0.32 V off, where 0.25 was allowed and predicting no change gives 0.44. That supports a large change's direction, and not its size. The other quantities are unchecked. Measured with Dy alone, in other stacks: about −0.25 V from a 1 nm cap, of which an unknown share reached the interface (Van Elshocht et al., Journal of Vacuum Science and Technology B 27, 209, 2009). No measured shift was compared for Sn.", "limits": "There is no silicon channel, gate metal or fixed charge, and the layer was put at the interface by hand. The potentials have no explicit long-range electrostatics. PET-MAD's energies favour large dipoles more than r²SCAN's do, so it probably exaggerates differences between layers. The slab's free faces can set its gap. The melt's height is fixed by an assumed volume for each oxide, which the added thickness mostly repeats.", "note": "This is one small glass. Its step scatters from glass to glass by 0.6 to 1.2 V, depending on the layer, so only the mean of many is a prediction. A state's shares are as our DFT code divides it among the atoms, and another division would give other shares.", "caution": "Some of these results are doubtful; see the notes after them.", "zero_of_the_shifts": "The blank only adds HfO₂ to HfO₂, which should shift nothing, yet its vacuum step lies 0.26 ± 0.05 V from that of the stack with no layer, for an unknown cause. So the zero of these shifts is unsure by about that much, and those from the blank were mostly more negative than the measured ones. This layer's mean shift is negative from the blank and positive from the stack with no layer, so the calculation doesn't show which way it moves a threshold.", "threshold_shift_of_all_cells_V": {"mean": -0.245, "standard_error": 0.073, "cells": 123, "mean_from_the_stack_with_no_layer": 0.01}, "r2SCAN": {"vacuum_step_hafnia_less_silica_eV": -1.495, "slab_gap_eV": 2.127, "highest_filled_state_shares": {"Si": 0.02, "O": 0.94, "Hf": 0.0, "Sn": 0.0, "Dy": 0.03}, "lowest_empty_state_shares": {"Si": 0.03, "O": 0.53, "Hf": 0.02, "Sn": 0.4, "Dy": 0.02}, "threshold_shift_V": 0.102, "largest_force_left_eV_per_angstrom": 1.31, "dopants": {"Dy": {"effective_coordination_number": 5.5, "oxygen_bond_angstrom": 2.287, "share_of_its_oxygens_on_Si": 0.55, "share_of_its_oxygens_on_Hf": 0.55}, "Sn": {"effective_coordination_number": 4.41, "oxygen_bond_angstrom": 1.992, "share_of_its_oxygens_on_Si": 0.33, "share_of_its_oxygens_on_Hf": 0.44}}, "Si_O_Si_bridges": 40, "oxygens_on_one_Si": 16, "O_O_bonds": 0}, "structure_from_the_learned_potentials": {"cell_angstrom": [10.5, 10.5, 29.0], "elements": "Si O O O O O O O O O Si Si O Si O O O O O Si O O Si Si Si O O Si O O O O O Si Si Si Si O O O Si O Si O O Si O Si O O O O O O O Si Si O O Si O Si Si O O Si O O O O O Si Hf Hf O Hf Hf O O O Hf O Hf O O O O O O O O O O O Hf Hf O O O O O O O O O O O Hf O O O Hf O Hf Hf O Hf O O Hf O Hf Hf O O Hf O O Hf O O Hf Hf O Hf O O O Hf O Hf O O Hf Sn O Dy Sn Dy O O O O O Dy O O O Dy Dy O O O O Dy", "tags": "010010000000111110100001100110100011110101010110101010110010011000011110111212122212222222211122112221121221121212111212122211122111212111121221111111111111111111111", "positions_angstrom": [[1.001, 0.464, 6.159], [0.7, 9.219, 9.983], [0.733, 9.462, 5.533], [10.414, 1.648, 5.818], [2.702, 8.611, 11.589], [9.079, 9.995, 8.497], [3.467, 5.588, 7.372], [7.79, 6.24, 5.171], [2.524, 7.428, 5.546], [0.857, 7.606, 7.484], [3.625, 1.691, 6.623], [9.263, 5.832, 5.754], [8.236, 2.438, 10.138], [4.069, 9.487, 11.584], [1.894, 3.364, 14.71], [0.584, 4.867, 16.271], [6.898, 3.971, 11.992], [1.061, 4.887, 7.721], [0.719, 10.034, 12.594], [0.24, 6.236, 8.114], [2.949, 3.075, 7.11], [9.174, 3.035, 7.851], [0.988, 7.881, 5.882], [7.778, 5.09, 11.231], [2.83, 4.252, 11.165], [4.939, 6.402, 5.223], [7.831, 2.153, 5.793], [9.259, 1.621, 11.167], [0.134, 6.297, 9.691], [4.55, 7.909, 7.303], [5.165, 1.936, 10.222], [6.599, 3.22, 7.851], [0.977, 0.293, 7.765], [2.572, 4.368, 7.984], [2.001, 4.851, 15.415], [0.063, 10.402, 9.07], [0.205, 5.997, 11.282], [7.401, 8.926, 10.317], [10.41, 6.859, 5.162], [5.316, 8.444, 11.946], [3.802, 6.824, 6.338], [10.21, 2.198, 12.385], [9.294, 2.764, 6.227], [7.773, 4.823, 9.598], [5.089, 1.95, 5.955], [6.381, 7.789, 10.887], [2.826, 4.185, 9.54], [7.906, 3.385, 8.828], [2.22, 6.253, 14.633], [3.947, 0.714, 7.856], [8.363, 0.546, 11.964], [9.305, 6.053, 7.378], [10.406, 1.147, 10.067], [6.349, 5.993, 7.333], [1.515, 5.089, 11.615], [8.001, 2.479, 16.438], [7.565, 9.588, 8.827], [6.233, 4.165, 5.396], [0.359, 7.462, 11.958], [6.339, 5.727, 5.726], [6.504, 0.295, 8.601], [4.993, 0.692, 9.185], [1.084, 8.87, 11.543], [2.498, 0.951, 5.711], [7.126, 8.416, 7.808], [6.422, 2.822, 6.264], [9.533, 4.225, 5.502], [9.349, 5.221, 11.706], [5.585, 7.184, 9.602], [2.922, 2.735, 11.75], [4.374, 9.969, 10.064], [5.906, 7.376, 8.038], [1.918, 3.092, 19.74], [8.625, 3.361, 19.617], [5.215, 2.316, 13.989], [8.774, 7.113, 23.41], [5.288, 8.208, 19.601], [1.77, 8.368, 21.825], [0.024, 9.541, 20.154], [1.773, 0.393, 22.02], [3.523, 9.78, 22.309], [5.272, 8.368, 21.827], [5.28, 3.064, 19.739], [0.026, 5.964, 23.833], [3.523, 3.157, 23.78], [8.773, 5.641, 22.024], [0.023, 8.403, 23.782], [5.271, 3.117, 21.824], [7.019, 3.156, 23.78], [7.022, 8.406, 23.785], [3.524, 0.717, 23.834], [3.458, 9.628, 20.122], [5.19, 9.716, 18.226], [0.958, 0.69, 15.064], [3.523, 4.528, 22.309], [0.023, 9.778, 22.312], [7.128, 1.9, 19.763], [8.804, 5.022, 18.407], [0.024, 3.155, 23.778], [7.022, 0.716, 23.838], [1.773, 3.118, 21.824], [7.188, 7.162, 19.375], [1.714, 4.672, 18.588], [3.524, 5.966, 23.836], [3.606, 4.373, 20.168], [8.772, 8.368, 21.827], [5.275, 0.392, 22.02], [0.145, 5.931, 18.06], [8.991, 2.385, 17.794], [5.272, 5.642, 22.021], [5.204, 4.413, 18.162], [7.022, 9.779, 22.314], [7.286, 9.621, 14.849], [1.774, 7.113, 23.407], [6.793, 0.414, 18.444], [7.102, 3.837, 16.492], [6.878, 5.738, 17.872], [8.772, 0.392, 22.025], [3.645, 8.781, 14.945], [5.274, 1.864, 23.408], [10.494, 3.751, 20.216], [8.773, 1.864, 23.409], [5.272, 7.114, 23.41], [7.021, 5.967, 23.834], [7.023, 9.6, 20.168], [1.778, 8.36, 19.566], [0.1, 6.996, 19.826], [0.024, 0.716, 23.834], [1.774, 1.865, 23.407], [9.985, 8.91, 15.171], [1.928, 7.071, 17.81], [3.491, 5.717, 18.417], [7.021, 4.529, 22.309], [8.256, 9.641, 17.886], [0.024, 4.529, 22.308], [3.484, 7.117, 19.914], [6.948, 4.396, 20.177], [9.575, 7.606, 17.632], [8.928, 8.373, 19.528], [1.776, 5.643, 22.017], [3.424, 0.537, 18.342], [3.519, 8.407, 23.779], [8.772, 3.118, 21.825], [5.188, 2.921, 12.032], [8.336, 8.478, 16.166], [9.047, 2.135, 15.258], [1.604, 9.153, 15.803], [4.217, 6.885, 14.435], [1.684, 1.595, 13.098], [3.536, 1.836, 20.0], [5.144, 1.817, 18.177], [3.838, 0.901, 16.261], [4.276, 4.73, 11.723], [6.887, 1.279, 16.505], [0.542, 2.413, 16.308], [1.753, 1.892, 18.132], [7.168, 6.569, 11.566], [7.294, 6.803, 16.292], [4.927, 2.956, 16.202], [9.28, 0.22, 13.9], [4.014, 0.168, 12.689], [3.36, 4.723, 16.389], [5.106, 6.931, 17.983], [1.976, 9.645, 17.93], [5.14, 0.006, 14.688]]}, "structure_after_r2SCAN": {"cell_angstrom": [10.5, 10.5, 29.0], "elements": "Si O O O O O O O O O Si Si O Si O O O O O Si O O Si Si Si O O Si O O O O O Si Si Si Si O O O Si O Si O O Si O Si O O O O O O O Si Si O O Si O Si Si O O Si O O O O O Si Hf Hf O Hf Hf O O O Hf O Hf O O O O O O O O O O O Hf Hf O O O O O O O O O O O Hf O O O Hf O Hf Hf O Hf O O Hf O Hf Hf O O Hf O O Hf O O Hf Hf O Hf O O O Hf O Hf O O Hf Sn O Dy Sn Dy O O O O O Dy O O O Dy Dy O O O O Dy", "tags": "010010000000111110100001100110100011110101010110101010110010011000011110111212122212222222211122112221121221121212111212122211122111212111121221111111111111111111111", "positions_angstrom": [[1.001, 0.464, 6.159], [0.662, 9.26, 9.941], [0.733, 9.462, 5.533], [10.414, 1.648, 5.818], [2.599, 8.217, 11.347], [9.079, 9.995, 8.497], [3.467, 5.588, 7.372], [7.79, 6.24, 5.171], [2.524, 7.428, 5.546], [0.857, 7.606, 7.484], [3.625, 1.691, 6.623], [9.263, 5.832, 5.754], [8.222, 2.505, 10.16], [3.888, 9.259, 11.359], [1.679, 3.271, 14.34], [-0.07, 4.826, 15.39], [6.563, 4.064, 11.825], [1.061, 4.887, 7.721], [0.848, 9.795, 12.581], [0.24, 6.236, 8.114], [2.949, 3.075, 7.11], [9.174, 3.035, 7.851], [0.988, 7.881, 5.882], [7.592, 5.112, 11.167], [2.568, 4.33, 11.138], [4.939, 6.402, 5.223], [7.831, 2.153, 5.793], [9.348, 1.616, 10.958], [-0.083, 6.308, 9.655], [4.55, 7.909, 7.303], [5.084, 1.809, 10.168], [6.599, 3.22, 7.851], [0.977, 0.293, 7.765], [2.572, 4.368, 7.984], [1.392, 4.843, 14.688], [0.053, 10.443, 9.018], [-0.098, 5.949, 11.217], [7.295, 8.913, 10.302], [10.41, 6.859, 5.162], [5.146, 8.33, 11.895], [3.802, 6.824, 6.338], [10.19, 2.099, 12.252], [9.294, 2.764, 6.227], [7.693, 4.846, 9.555], [5.089, 1.95, 5.955], [6.301, 7.777, 10.852], [2.964, 4.293, 9.56], [7.906, 3.385, 8.828], [1.403, 6.182, 13.761], [3.947, 0.714, 7.856], [8.562, 0.306, 11.43], [9.305, 6.053, 7.378], [10.517, 1.304, 9.856], [6.349, 5.993, 7.333], [1.101, 4.867, 11.404], [7.393, 2.388, 15.544], [7.565, 9.588, 8.827], [6.233, 4.165, 5.396], [0.119, 7.428, 11.825], [6.339, 5.727, 5.726], [6.504, 0.295, 8.601], [4.973, 0.575, 9.115], [0.994, 8.706, 11.413], [2.498, 0.951, 5.711], [7.126, 8.416, 7.808], [6.422, 2.822, 6.264], [9.533, 4.225, 5.502], [9.116, 5.154, 11.744], [5.536, 7.118, 9.587], [2.91, 2.82, 11.655], [4.343, 9.793, 9.908], [5.906, 7.376, 8.038], [1.408, 3.06, 18.797], [8.018, 3.339, 18.704], [5.006, 2.023, 13.445], [8.22, 7.197, 22.43], [4.764, 8.213, 18.663], [1.216, 8.451, 20.846], [-0.52, 9.529, 19.166], [1.219, 0.477, 21.041], [2.969, 9.864, 21.33], [4.718, 8.452, 20.848], [4.705, 3.039, 18.791], [-0.528, 6.047, 22.854], [2.969, 3.24, 22.801], [8.219, 5.725, 21.044], [-0.531, 8.487, 22.803], [4.717, 3.201, 20.844], [6.465, 3.239, 22.8], [6.468, 8.49, 22.805], [2.97, 0.8, 22.854], [2.951, 9.654, 19.153], [4.712, 9.664, 17.188], [0.448, 0.634, 14.64], [2.969, 4.612, 21.33], [-0.531, 9.862, 21.332], [6.516, 1.898, 18.871], [8.191, 4.88, 17.389], [-0.53, 3.239, 22.799], [6.468, 0.8, 22.859], [1.219, 3.202, 20.845], [6.617, 7.126, 18.461], [1.384, 4.348, 17.273], [2.97, 6.05, 22.857], [3.014, 4.412, 19.211], [8.218, 8.452, 20.848], [4.721, 0.476, 21.04], [-0.403, 5.699, 17.405], [8.318, 2.229, 16.954], [4.718, 5.726, 21.041], [4.546, 4.342, 17.17], [6.468, 9.862, 21.334], [7.009, 9.5, 14.1], [1.22, 7.197, 22.428], [6.315, 0.356, 17.565], [6.454, 3.705, 15.587], [6.282, 5.664, 16.968], [8.218, 0.475, 21.045], [3.427, 8.274, 14.336], [4.72, 1.947, 22.428], [9.979, 4.031, 19.05], [8.219, 1.948, 22.43], [4.718, 7.197, 22.43], [6.467, 6.051, 22.854], [6.456, 9.595, 19.21], [1.197, 8.317, 18.678], [-0.432, 6.925, 19.018], [-0.53, 0.8, 22.855], [1.22, 1.949, 22.428], [9.608, 8.676, 14.492], [1.298, 6.913, 16.992], [2.954, 5.772, 17.532], [6.467, 4.613, 21.329], [7.763, 9.544, 16.999], [-0.53, 4.613, 21.329], [2.949, 7.13, 19.0], [6.362, 4.417, 19.147], [8.975, 7.345, 16.862], [8.372, 8.316, 18.65], [1.222, 5.727, 21.038], [2.85, 0.447, 17.496], [2.965, 8.491, 22.8], [8.218, 3.201, 20.846], [4.982, 2.914, 11.764], [7.904, 8.244, 15.37], [8.522, 2.109, 14.45], [1.146, 9.014, 14.966], [3.326, 6.505, 13.614], [1.671, 1.401, 12.958], [3.002, 1.845, 19.092], [4.567, 1.721, 17.253], [3.202, 0.75, 15.284], [3.725, 5.142, 12.156], [6.331, 1.138, 15.602], [-0.061, 2.397, 15.676], [1.096, 1.662, 17.406], [7.076, 6.597, 11.592], [6.684, 6.694, 15.357], [4.296, 2.854, 15.403], [8.993, 0.108, 13.473], [3.61, -0.049, 12.397], [3.056, 5.212, 15.16], [4.564, 6.889, 17.087], [1.523, 9.492, 17.023], [4.902, -0.311, 14.248]]}, "notes_on_the_results": {"known_limit": "Where our DFT code holds a lanthanide's 4f shell in the core, it uses pslibrary's PAW files with an added f projector. That projector was set by agreement with VASP, so a repeat in VASP isn't wholly independent. "}, "run_times": ["melt and quench of 2 cells with the learned potential PET-MAD, 64 runs (165 atoms): 2,145 to 5,283 s each on 4 vCPUs (AMD EPYC, Intel Xeon).", "r²SCAN relaxation in our DFT code, 126 runs (165 atoms): 118 to 1,327 s each on 16 vCPUs (AMD EPYC, Intel Xeon).", "HSE06 single point in our DFT code, 4 runs (165 atoms): 868 to 1,175 s each on 16 vCPUs (AMD EPYC, Intel Xeon)."]}